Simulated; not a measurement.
{"formula": "InSCl", "space_group": "P2_1/c", "property": "band gap", "method": {"name": "HSE06, without phonons or spin–orbit coupling, but for the values that name the coupling", "program": "dft", "known_error": "In our tests on 150 semiconductors to which it gave 1 to 4 eV, HSE06 missed the measured gap by 0.3 eV on average, and was up to about 1 eV too narrow in ionic ones."}, "caution": "The crystal's structure or ground state is in some doubt; see the notes after the results.", "values": {"band_gap_eV": 3.44, "gap_type": "direct", "valence_top_at": "Γ", "conduction_bottom_at": "Γ", "least_direct_gap_eV": 3.44, "band_gap_with_spin_orbit_eV": 3.44}, "structure": {"cell": {"a": 6.441, "b": 7.345, "c": 6.714, "beta": 112.4}, "sites": [["In", "4e", -0.0274, 0.1265, 0.2681], ["S", "4e", 0.2346, 0.622, 0.9741], ["Cl", "4e", 0.256, 0.1225, 0.0156]], "relaxed_in": "r²SCAN+rVV10", "starting_structure": "a calculated one, made by putting other elements into a structure from the Materials Project or the Crystallography Open Database and relaxing it with the learned potential PET-OMat"}, "ground_state": {"method": "r²SCAN+rVV10", "program": "dft", "energy_above_hull_meV_per_atom": 0, "band_gap_eV": 2.84, "magnetic_order": "none"}, "notes_on_the_results": {"notes": ["Spin–orbit coupling doesn't change the gap in r²SCAN on this structure, and so is taken not to change HSE06's.", "The remaining notes are on the crystal's structure and ground state.", "The crystal's relaxation moved far from the starting structure.", "Learned potentials relaxed some other structures of this formula and put them higher, and DFT didn't calculate them, so one may still be lower."]}, "run_times": {"this_property": ["HSE06 single point with band energies (12 atoms, 45 k-points, bands at 8 k-points): 39 s on 16 vCPUs (AMD EPYC).", "r²SCAN single point, 2 runs (12 atoms): 8 s (45 k-points) and 34 s (150 k-points) on 4 vCPUs (Intel Xeon).", "r²SCAN single point with band energies (12 atoms, 45 k-points, bands at 98 k-points): 5 s on 16 vCPUs (AMD EPYC).", "r²SCAN single point with band energies (12 atoms, 45 k-points, bands at 5 k-points): 9 s on 4 vCPUs (Intel Xeon).", "r²SCAN+SOC single point with band energies (12 atoms, 45 k-points, with a search for the band edges over many further k-points): 18 s on 16 vCPUs (AMD EPYC).", "Together these used 20 vCPU-minutes.", "Of these, the runs added for a study of the band edges with spin–orbit coupling (methods run: r²SCAN, r²SCAN+SOC) used 9.5 vCPU-minutes.", "A calculation may also rest on runs that weren't added for it."]}}